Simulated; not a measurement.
{"formula": "YRh4Bi", "space_group": "F-43m", "property": "relaxed structure and formation energy", "method": {"name": "r²SCAN", "program": "dft", "known_error": "On alloys and other crystals with few anions or none in our tests, it missed measured formation enthalpies by 0.05 eV per atom and volumes by 1.5% on average. Its competing phases and elements may have used any of our builds. Put on one zero, their energies agreed within 0.13 meV per atom in nine of ten, but about one magnetic run in fifty ended in another state."}, "notes": ["A learned potential took the relaxation's first steps, and DFT finished it. No distortion of lower symmetry was looked for, except any that an order of spins or orbitals brings, so the crystal may be unstable against one.", "The values with spin–orbit coupling rest on a further run, with no atom moved. All the others leave it out. In our tests on four compounds of Pb, formation energies lay 0.12 eV per atom below measured enthalpies on average without the coupling, and 0.03 below with it.", "The hull is built from a list of measured and predicted phases of these elements, in the same method. Most of those were relaxed by a learned potential and then loosely by DFT, which in a few left the potential's cell as it was.", "In our tests the cohesive energies of 22 transition metals missed by 0.4 eV per atom on average, and a compound carries its elements' errors in proportion.", "Without spin–orbit coupling, which lowers free atoms of Tl, Pb, Bi and Po, the cohesive energy is too high.", "The states at the Fermi level are averaged over about 0.1 eV.", "The formation energy is relative to hcp Y (ferromagnetic in r²SCAN, unlike the real metal; the moments lower that metal by about 40 meV per Y atom), fcc Rh and rhombohedral Bi.", "Our list of phases has no other structure of this formula, so none was compared."], "values": {"formation_energy_eV_per_atom": -0.387, "energy_above_hull_meV_per_atom": 76, "cohesive_energy_eV_per_atom": 5.08, "band_gap_eV": 0.0, "states_at_fermi_level_per_eV_per_atom": 0.48, "unenhanced_sommerfeld_coefficient_mJ_per_K2_per_mol_of_atoms": 1.14, "density_g_per_cm3": 11.18, "volume_Å3_per_atom": 17.57, "magnetic_order": "none", "formation_energy_with_spin_orbit_eV_per_atom": -0.347, "band_gap_with_spin_orbit_eV": 0.0, "states_at_fermi_level_with_spin_orbit_per_eV_per_atom": 0.56, "dimensions_of_bonding": 3, "is_polar": false, "nearest_neighbours_Å": {"Rh–Rh": 2.64, "Rh–Bi": 3.11, "Y–Rh": 3.11}, "neighbours": {"Y": "12 Rh at 3.11 Å and 4 Bi at 3.25 Å", "Rh": "6 Rh (3 at 2.64 and 3 at 2.67 Å), 3 Bi at 3.11 Å and 3 Y at 3.11 Å [icosahedron]", "Bi": "12 Rh at 3.11 Å and 4 Y at 3.25 Å"}, "lowest_mixture_of_other_formulas": [{"formula": "YRh3", "space_group": "P6_3/mmc", "share_of_atoms": 0.667, "formation_energy_eV_per_atom": -0.598, "structure_is_from": "the Materials Project"}, {"formula": "RhBi", "space_group": "P6_3/mmc", "share_of_atoms": 0.333, "formation_energy_eV_per_atom": -0.192, "structure_is_from": "the Materials Project"}], "energy_above_that_mixture_meV_per_atom": 76}, "structure": {"cell": {"a": 7.498}, "sites": [["Y", "4a", 0, 0, 0], ["Rh", "16e", 0.6243, 0.6243, 0.6243], ["Bi", "4c", 0.25, 0.25, 0.25]], "relaxed_in": "r²SCAN", "before_relaxation": {"source": "a calculated one from the Alexandria database", "space_group": "F-43m", "cell": {"a": 7.57}, "sites": [["Y", "4a", 0, 0, 0], ["Rh", "16e", 0.6245, 0.6245, 0.6245], ["Bi", "4c", 0.25, 0.25, 0.25]]}}, "notes_on_the_results": {"notes": ["No lower state came from starting with parallel spins."]}, "run_times": {"relaxation_and_ground_state": ["The learned potential PET-MAD, first guess at the structure, which DFT may not use (6 atoms): 11 s on 4 vCPUs (AMD EPYC).", "r²SCAN single point, 5 runs (6 atoms): from 5 s (7×7×7 k-mesh, light settings) to 9 s (1,024 k-points) on 4 vCPUs (AMD EPYC), summing to 37 s.", "r²SCAN relaxation (6 atoms, 7×7×7 k-mesh, 4 steps): 9 s on 4 vCPUs (AMD EPYC).", "r²SCAN single point with band energies (6 atoms, 432 k-points, bands at 83 k-points): 13 s on 4 vCPUs (AMD EPYC).", "r²SCAN single point with density of states (6 atoms, 6×6×6 k-mesh, 12×12×12 k-mesh for the density of states): 10 s on 4 vCPUs (AMD EPYC).", "r²SCAN+SOC single point with density of states (6 atoms, 6×6×6 k-mesh, 12×12×12 k-mesh for the density of states): 25 s on 16 vCPUs (Intel Xeon).", "Together these used 12 vCPU-minutes."]}}